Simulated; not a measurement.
{"title": "Si₃H₈(g) → SiH(SiH₃)₂* + H*, at the two atoms of the upper terrace's last dimer (bare Si and bare Si) on Si(001)-2×1 with rebonded SB steps", "sort": "dissociative adsorption", "process": "epitaxy on Si from the vapour, or its doping, pretreatment or contamination", "equation": "Si₃H₈(g) → SiH(SiH₃)₂* + H*", "surface": "Si(001)-2×1 with rebonded SB steps: a strip of the top layer, three dimers long, that repeats every eight surface spacings. The steps cross its dimer rows, and the lower terrace's first atoms are bonded to their edges. It is clean. The site is the two atoms of the upper terrace's last dimer (Si and Si), which are bare. In the equation, * marks a group on the surface.", "molecules": ["trisilane"], "series": [{"series": "dissociative adsorption, as the reaction changes (crystal: Si; face: (001)-2×1 with rebonded SB steps; cover of the other sites: none; at the two atoms of the upper terrace's last dimer (bare Si and bare Si))", "what_changes": "the reaction", "here": "Si₃H₈(g) → SiH(SiH₃)₂* + H*"}, {"series": "dissociative adsorption, as the site changes (reaction: Si₃H₈(g) → SiH(SiH₃)₂* + H*; crystal: Si; face: (001)-2×1 with rebonded SB steps; cover of the other sites: none)", "what_changes": "the site", "here": "at the two atoms of the upper terrace's last dimer (bare Si and bare Si)"}, {"series": "dissociative adsorption, as the cover of the other sites changes (reaction: Si₃H₈(g) → SiH(SiH₃)₂* + H*; crystal: Si; face: (001)-2×1 with rebonded SB steps; at the two atoms of the upper terrace's last dimer (bare Si and bare Si))", "what_changes": "the cover of the other sites", "here": "none"}], "method": {"slab": "The slab has 7 atomic layers, and was built at the bulk's r²SCAN+rVV10 lattice constants. Its lowest two layers are held, as is the underside's ending of H. The top's reconstruction and cover were chosen, and weren't tested against others. For this record DFT relaxed all but the 128 held atoms of the slab's 268 (Si₂₀₄H₆₄), in a periodic cell of 15.37 by 30.75 Å at 90° (4.73 nm²) that is 27.5 Å high.", "dft": "Plane-wave PAW DFT in our DFT code, with a cutoff of 510 eV (around which the plane waves fade out), the single k-point (0.25, 0.25), Gaussian smearing of 0.02 eV and a dipole correction. Each gas is one molecule in a box, at the same cutoff. Structures were converged on r²SCAN+rVV10's own forces, to 0.03 eV/Å unless a doubt says otherwise, by our optimiser, in which a learned potential only chooses the next point. Each energy is then a single point with a search for lower electronic states, magnetic ones included. The values in HSE06-D3(BJ), rev-vdW-DF2 and RPBE are such single points on r²SCAN+rVV10's structures, and not those methods' own minima or saddles. RPBE has no dispersion term, so can put a state that dispersion binds, as it does a large adsorbed molecule, far too high.", "search": "Paths were searched with the potential PET-MAD (PET-MAD-S 1.6, learned from r²SCAN without spin), with D3(BJ) added. From 2 choices of reacting atoms it relaxed 224 poses with the bonds half made, tried to climb from 43 of them to saddles, and drove the bonds from 20 other starts, and found 9 paths, repeats included. Some of those tries were on this slab with its other bare atoms of group IV capped by H, since the potential can let them catch the fragments. A saddle from there was only a first guess on the bare slab. 2 of the lowest paths were then tried in DFT. The record gives one that runs downhill from the gas if there is one, and otherwise the lowest, preferring those without side reactions. Each saddle has a negative curvature in DFT, and was followed down on both sides. A lower path, or another reaction altogether, may exist. Any barrier between the gas and the path's start wasn't searched for in DFT.", "zero_point_terms": "They are harmonic, from the vibrations of 18 atoms at and around the reacting bonds, with all the others held. Each is for r²SCAN+rVV10's own states, and needn't suit a method whose value is between others.", "warnings": "The optimiser's points go through the program's interface for dynamics, which can warn of a trajectory's energy whenever the search jumps to an unrelated structure. A real change of electronic state at a given structure shows against its single point, and is then listed as a doubt."}, "known_errors": ["This sort of step missed our check against measurements. Against 3 measured activation energies of hydrides' and HCl's sticking on Si(001) and Ge(001), with zero-point terms added and the lowest of our mechanisms for each, r²SCAN+rVV10 was off by 0.33 eV on average (98% of their mean size), and too low in each. On the same structures the error was 0.26 eV (77%) in HSE06-D3(BJ), 0.21 eV (62%) in rev-vdW-DF2, 0.19 eV (57%) in RPBE. An apparent activation energy of sticking is only a rough measure of the saddle's energy from the gas.", "In 94 random steps of this kind, a second search with two to four times the tries found a path more than 0.1 eV lower, or one with no barrier, in 6, where barriers averaged 1.0 eV. Six slower ones hadn't ended, and neither search can find a mechanism that wasn't among its routes.", "On our structures, mostly of non-metals, VASP's single points repeated 133 of r²SCAN+rVV10's barriers to 0.008 eV on average (1% of their mean size), and 159 reaction energies to 0.012 eV (1%). A finer k-mesh moved such values by under 0.01 eV on average (under 1%), and by 0.17 eV at most.", "Energies are electronic ones, extrapolated to no smearing, with no zero-point, thermal or entropy terms and no spin–orbit coupling. They hold for this slab and coverage, and the slab's size wasn't varied for this case."], "doubts": ["Some of these results are doubtful; see the notes after them."], "reacting_bonds": {"site_and_mechanism": "SiH(SiH₃)₂ goes to a surface Si atom and H to the other", "bonds_to_form": ["Si269–Si3", "H278–Si4"], "bonds_to_break": ["Si269–H278"]}, "outcome": "One saddle was found on the path.", "values": [{"quantity": "barrier", "definition": "The energy of the saddle less that of the adsorbed complex. The path itself starts 0.39 eV above the latter, and no barrier between those two was calculated.", "eV": {"r²SCAN+rVV10": 0.53, "HSE06-D3(BJ)": 0.57, "rev-vdW-DF2": 0.5, "RPBE": 0.03}, "agreement": "The slab's 3 methods with dispersion span 0.07 eV, or 13% of r²SCAN+rVV10's value.", "zero_point_term_to_add_eV": {"r²SCAN+rVV10": 0.01}}, {"quantity": "saddle's energy from the gas", "definition": "The energy of the saddle less that of the reactants apart. It's negative where the saddle lies below the gas's level.", "eV": {"r²SCAN+rVV10": -0.33, "HSE06-D3(BJ)": -0.57, "rev-vdW-DF2": -0.32, "RPBE": 0.2}, "agreement": "The slab's 3 methods with dispersion agree on the sign, and span 0.25 eV, or 76% of r²SCAN+rVV10's value. RPBE, without dispersion, has the opposite sign to r²SCAN+rVV10.", "zero_point_term_to_add_eV": {"r²SCAN+rVV10": 0.0}}, {"quantity": "reverse barrier", "definition": "The energy of the saddle less that of the path's end.", "eV": {"r²SCAN+rVV10": 2.13, "HSE06-D3(BJ)": 2.17, "rev-vdW-DF2": 1.95, "RPBE": 1.78}, "agreement": "The slab's 3 methods with dispersion span 0.22 eV, or 10% of r²SCAN+rVV10's value.", "zero_point_term_to_add_eV": {"r²SCAN+rVV10": -0.04}}, {"quantity": "largest rise", "definition": "Each method's own largest rise from one state to a later one, between the reactants and the products, among the states that it calculated. In r²SCAN+rVV10 it's from the adsorbed complex to the saddle.", "eV": {"r²SCAN+rVV10": 0.53, "HSE06-D3(BJ)": 0.57, "rev-vdW-DF2": 0.5, "RPBE": 0.2}, "agreement": "The slab's 3 methods with dispersion span 0.07 eV, or 13% of r²SCAN+rVV10's value.", "zero_point_term_to_add_eV": {"r²SCAN+rVV10": 0.01}}, {"quantity": "adsorption energy", "definition": "The energy of the adsorbed complex less that of the reactants apart. It's negative where the gas binds, before it reacts. Only places near the reacting sites were searched.", "eV": {"r²SCAN+rVV10": -0.87, "HSE06-D3(BJ)": -1.14, "rev-vdW-DF2": -0.82, "RPBE": 0.18}, "agreement": "The slab's 3 methods with dispersion agree on the sign, and span 0.32 eV, or 37% of r²SCAN+rVV10's value. RPBE, without dispersion, has the opposite sign to r²SCAN+rVV10.", "zero_point_term_to_add_eV": {"r²SCAN+rVV10": -0.02}}, {"quantity": "reaction energy", "definition": "The energy of the path's end less that of the reactants apart. It's negative where the step releases energy. The product is the minimum in which this path ends, and may not be the lowest.", "eV": {"r²SCAN+rVV10": -2.47, "HSE06-D3(BJ)": -2.74, "rev-vdW-DF2": -2.28, "RPBE": -1.57}, "agreement": "The slab's 3 methods with dispersion agree on the sign, and span 0.46 eV, or 19% of r²SCAN+rVV10's value. RPBE, without dispersion, has the same sign as r²SCAN+rVV10.", "zero_point_term_to_add_eV": {"r²SCAN+rVV10": 0.04}}, {"quantity": "reaction energy to the lowest product found", "definition": "The same equation's energy, to the lowest product of a separate search over sites and conformers, which a learned potential proposed and DFT relaxed. No path to that product was calculated. This case's series take this value. Its route or site, before it relaxed: SiH(SiH₃)₂ goes to a surface Si atom and H to the other. In it Si3 is bonded to Si269, Si4, Si27 and Si31; Si4 is bonded to H278, Si3, Si28 and Si32; Si269 is bonded to H279, Si274, Si270 and Si3; H278 is bonded to Si4.", "eV": {"r²SCAN+rVV10": -2.52, "HSE06-D3(BJ)": -2.79, "rev-vdW-DF2": -2.34, "RPBE": -1.58}, "agreement": "The slab's 3 methods with dispersion agree on the sign, and span 0.45 eV, or 18% of r²SCAN+rVV10's value. RPBE, without dispersion, has the same sign as r²SCAN+rVV10."}], "rate_constants": {"about": "log₁₀ of rates in s⁻¹ over one saddle at one site, by harmonic transition-state theory. Each takes its method's energies, and r²SCAN+rVV10's quantum vibrations of the atoms that the zero-point terms cover, with those under 50 cm⁻¹ raised to that. The spread is that of the methods with dispersion. It isn't the whole error, since tunnelling, other paths, anharmonic motion and the other atoms' entropy are left out. None is given where a barrier is too low for the theory, or from a molecule that the method binds by under 3kT. They haven't been checked against measurements, and aren't rates of growth or etching.", "tables": [{"of": "From the gas over the saddle. It's for a free site and an ideal gas at 1 Torr, and holds while adsorbed molecules mostly desorb again. None is given where they would mostly fill the site.", "rates": [{"celsius": 400, "log10_per_second": {"r²SCAN+rVV10": 2.7, "HSE06-D3(BJ)": 4.5, "rev-vdW-DF2": 2.6, "RPBE": -1.3}, "spread_in_decades": 1.9}, {"celsius": 600, "log10_per_second": {"r²SCAN+rVV10": 2.3, "HSE06-D3(BJ)": 3.7, "rev-vdW-DF2": 2.2, "RPBE": -0.8}, "spread_in_decades": 1.5}, {"celsius": 800, "log10_per_second": {"r²SCAN+rVV10": 2.1, "HSE06-D3(BJ)": 3.2, "rev-vdW-DF2": 2.0, "RPBE": -0.4}, "spread_in_decades": 1.2}, {"celsius": 1000, "log10_per_second": {"r²SCAN+rVV10": 2.0, "HSE06-D3(BJ)": 2.9, "rev-vdW-DF2": 1.9, "RPBE": -0.2}, "spread_in_decades": 1.0}]}, {"of": "From the adsorbed complex over the saddle. The molecule can desorb instead, so this doesn't rank gases by how readily they react.", "rates": [{"celsius": 400, "log10_per_second": {"r²SCAN+rVV10": 8.7, "HSE06-D3(BJ)": 8.4, "rev-vdW-DF2": 8.9, "RPBE": null}, "spread_in_decades": 0.5}, {"celsius": 600, "log10_per_second": {"r²SCAN+rVV10": 9.6, "HSE06-D3(BJ)": 9.4, "rev-vdW-DF2": 9.8, "RPBE": null}, "spread_in_decades": 0.4}, {"celsius": 800, "log10_per_second": {"r²SCAN+rVV10": 10.2, "HSE06-D3(BJ)": 10.0, "rev-vdW-DF2": 10.4, "RPBE": null}, "spread_in_decades": 0.4}, {"celsius": 1000, "log10_per_second": {"r²SCAN+rVV10": 10.6, "HSE06-D3(BJ)": 10.4, "rev-vdW-DF2": 10.7, "RPBE": null}, "spread_in_decades": 0.3}]}, {"of": "Backwards from the path's end over the saddle.", "rates": [{"celsius": 400, "log10_per_second": {"r²SCAN+rVV10": -2.9, "HSE06-D3(BJ)": -3.2, "rev-vdW-DF2": -1.6, "RPBE": -0.2}, "spread_in_decades": 1.6}, {"celsius": 600, "log10_per_second": {"r²SCAN+rVV10": 0.7, "HSE06-D3(BJ)": 0.5, "rev-vdW-DF2": 1.8, "RPBE": 2.8}, "spread_in_decades": 1.3}, {"celsius": 800, "log10_per_second": {"r²SCAN+rVV10": 3.0, "HSE06-D3(BJ)": 2.8, "rev-vdW-DF2": 3.8, "RPBE": 4.7}, "spread_in_decades": 1.0}, {"celsius": 1000, "log10_per_second": {"r²SCAN+rVV10": 4.6, "HSE06-D3(BJ)": 4.4, "rev-vdW-DF2": 5.3, "RPBE": 6.0}, "spread_in_decades": 0.9}]}]}, "notes": ["HSE06-D3(BJ)'s values are less sure, since the program warned of the surface before the step, the saddle, the path's end and the adsorbed complex (dispersion reference change)."], "states": {"about": "All of these are r²SCAN+rVV10's, unless a key names another method. An atom's number is its place in the cell, and a bonded neighbour is any atom within about 1.3 times the sum of the covalent radii, which at a saddle can be a mere contact. Energies count from the surface before the step, with any arriving gas far away. An imaginary wavenumber is from DFT's curvature along a direction that the optimiser's model gave, so its size is a lower limit. Stiff vibrations are the harmonic ones above 1300 cm⁻¹, of the atoms around the reacting bonds alone. Bader's charges are left out where their basins were doubtful, and on a slab with covalent bonds between like atoms, where their signs can mislead. Löwdin's are on another scale, and are too positive by the electrons that their orbitals miss, as their mean shows. A slab's gap and edges are those of the whole thin slab at its k-points, surface states and underside included, so they aren't the material's own. Those points omit Γ, so they can overstate even the slab's gap, and serve only to compare states. Where a molecule has no bound empty level, its LUMO is a state of its box. The dipole is the whole cell's, and is positive where its positive end is on top.", "in_order": [{"state": "the surface before the step", "is": "a minimum", "bonded_neighbours_Å": {"Si3": "Si4 2.31, Si27 2.44, Si31 2.46", "Si4": "Si3 2.31, Si28 2.35, Si32 2.43, Si59 2.86"}, "loewdin_charges_e": {"Si3": -0.09, "Si4": 0.18, "mean of all atoms": 0.04}, "gap_eV": {"r²SCAN+rVV10": 0.39, "HSE06-D3(BJ)": 0.65}, "band_edges_from_the_vacuum_eV": {"r²SCAN+rVV10": {"highest_filled": -5.05, "lowest_empty": -4.66}, "HSE06-D3(BJ)": {"highest_filled": -5.15, "lowest_empty": -4.49}}, "dipole_e_Å": -0.39}, {"state": "the arriving gas", "is": "a molecule of Si₃H₈", "lengths_Å": {"Si269–H278": 1.49}, "stiff_vibrations_per_cm": [2191, 2198, 2209, 2213, 2217, 2218, 2220, 2222], "bonded_neighbours_Å": {"Si269": "H279 1.49, H278 1.49, Si270 2.34, Si274 2.34", "H278": "Si269 1.49"}, "loewdin_charges_e": {"Si269": 0.24, "H278": -0.06, "mean of all atoms": 0.05}, "homo_lumo_gap_eV": {"r²SCAN+rVV10": 6.35, "HSE06-D3(BJ)": 6.88}}, {"state": "the adsorbed complex", "is": "a minimum off the path, the lowest that was found with the gas whole, which may lie at another site", "energy_eV": -0.87, "lengths_Å": {"Si269–H278": 1.48, "H275–Si21": 1.79, "H273–Si17": 1.83}, "stiff_vibrations_per_cm": [1795, 1821, 2212, 2218, 2220, 2232, 2252, 2260], "bonded_neighbours_Å": {"Si17": "H273 1.83, Si52 2.36, Si49 2.36, Si13 2.40", "Si21": "H275 1.79, Si53 2.37, Si56 2.38, Si25 2.49", "Si269": "H279 1.48, H278 1.48, Si274 2.34, Si270 2.35", "H273": "Si270 1.55, Si17 1.83", "H275": "Si274 1.56, Si21 1.79", "H278": "Si269 1.48"}, "loewdin_charges_e": {"Si17": 0.24, "Si21": 0.23, "Si269": 0.25, "H273": -0.09, "H275": -0.1, "H278": -0.02, "mean of all atoms": 0.04}, "gap_eV": {"r²SCAN+rVV10": 0.43, "HSE06-D3(BJ)": 0.69}, "dipole_e_Å": 0.23, "other_bonds_since_the_reactants": "Si17–H273 and Si21–H275 formed"}, {"state": "the path's start", "is": "a minimum", "energy_eV": -0.48, "lengths_Å": {"Si269–Si3": 3.62, "H278–Si4": 1.75, "Si269–H278": 1.57}}, {"state": "the saddle", "is": "a saddle", "energy_eV": -0.33, "lengths_Å": {"Si269–Si3": 2.94, "H278–Si4": 1.62, "Si269–H278": 1.7}, "angles_deg": {"H278–Si269–Si3": 76, "Si269–H278–Si4": 122}, "imaginary_wavenumber_per_cm": 90, "stiff_vibrations_per_cm": [1564, 2167, 2199, 2207, 2213, 2215, 2219, 2228], "bonded_neighbours_Å": {"Si3": "Si4 2.40, Si27 2.47, Si31 2.47", "Si4": "H278 1.62, Si3 2.40, Si28 2.42, Si32 2.46, Si269 2.90", "Si269": "H279 1.48, H278 1.70, Si274 2.34, Si270 2.37, Si4 2.90", "H278": "Si4 1.62, Si269 1.70"}, "loewdin_charges_e": {"Si3": -0.15, "Si4": 0.21, "Si269": 0.33, "H278": -0.06, "mean of all atoms": 0.04}, "gap_eV": {"r²SCAN+rVV10": 0.4, "HSE06-D3(BJ)": 0.67}, "dipole_e_Å": -0.06}, {"state": "the path's end", "is": "a minimum", "energy_eV": -2.47, "lengths_Å": {"Si269–Si3": 2.35, "H278–Si4": 1.49, "Si269–H278": 3.77}, "stiff_vibrations_per_cm": [2112, 2156, 2172, 2191, 2204, 2214, 2218, 2224], "bonded_neighbours_Å": {"Si3": "Si269 2.35, Si4 2.42, Si27 2.43, Si31 2.47", "Si4": "H278 1.49, Si28 2.42, Si3 2.42, Si32 2.45", "Si269": "H279 1.49, Si274 2.34, Si270 2.34, Si3 2.35", "H278": "Si4 1.49"}, "loewdin_charges_e": {"Si3": 0.04, "Si4": 0.17, "Si269": 0.11, "H278": -0.05, "mean of all atoms": 0.04}, "gap_eV": {"r²SCAN+rVV10": 0.39, "HSE06-D3(BJ)": 0.67}, "dipole_e_Å": -0.17}]}, "structures": {"about": "Positions in Å of the reacting groups and the atoms that hold them, with the vacuum along +z. The slab is periodic in its plane, so two bonded atoms may be printed a cell apart. The minima and saddles are r²SCAN+rVV10's.", "the path's start": "Si3 8.31 15.00 15.17; Si4 10.64 15.02 14.59; Si27 7.75 13.19 13.58; Si28 11.46 13.01 13.58; Si31 7.79 17.02 13.85; Si32 11.41 17.22 13.78; Si269 11.03 14.64 17.53; Si270 13.17 14.52 18.49; H271 14.00 13.55 17.74; H272 13.79 15.86 18.46; H273 13.02 14.07 19.90; Si274 9.49 16.12 18.48; H275 9.18 17.22 17.53; H276 8.27 15.38 18.87; H277 10.12 16.70 19.70; H278 11.46 15.21 16.13; H279 10.50 13.28 17.24", "the saddle": "Si3 8.35 15.01 15.08; Si4 10.71 15.03 14.64; Si27 7.74 13.15 13.56; Si28 11.46 12.99 13.58; Si31 7.79 17.07 13.83; Si32 11.41 17.23 13.78; Si269 10.06 14.98 17.47; Si270 12.03 15.38 18.71; H271 13.10 14.44 18.30; H272 12.48 16.77 18.45; H273 11.75 15.22 20.17; Si274 8.32 16.37 18.18; H275 8.12 17.49 17.22; H276 7.11 15.52 18.25; H277 8.61 16.96 19.52; H278 11.16 15.15 16.19; H279 9.75 13.53 17.51", "the path's end": "Si3 8.40 15.01 14.94; Si4 10.82 14.97 14.90; Si27 7.75 13.15 13.52; Si28 11.45 13.04 13.59; Si31 7.80 17.12 13.82; Si32 11.43 17.08 13.82; Si269 7.64 15.03 17.16; Si270 9.05 16.37 18.47; H271 10.29 15.62 18.80; H272 9.41 17.59 17.70; H273 8.37 16.77 19.73; Si274 5.47 15.90 17.24; H275 5.45 17.23 16.58; H276 4.52 15.02 16.50; H277 4.98 16.05 18.63; H278 11.31 15.00 16.31; H279 7.62 13.64 17.71"}, "notes_on_the_results": {"doubts": ["Each slab's structure was made without spin, and wasn't made again where a single point found a lower state, to keep the steps buckled. ", "The program warned of the lowest product in HSE06-D3(BJ) (dispersion reference change)."]}, "run_times": ["relaxations with the learned potential PET-MAD and D3(BJ) (268 atoms): 100 s on 8 vCPUs (AMD EPYC).", "r²SCAN+rVV10 relaxation in our DFT code, with the learned potential PET-MAD choosing the steps, 12 runs (268 to 279 atoms): 184 to 767 s each on 16 vCPUs (AMD EPYC, Intel Xeon).", "a run of our DFT code that needed more memory, 18 runs (268 to 279 atoms): 146 to 481 s each on 16 vCPUs (AMD EPYC, AMD EPYC 9755, Intel Xeon).", "r²SCAN+rVV10 single point in our DFT code, with a search for lower electronic states, 15 runs (268 to 279 atoms): 378 to 4,283 s each on 32 vCPUs (AMD EPYC, AMD EPYC 9755, Intel Xeon, Intel Xeon 6975P-C).", "search for the step's paths with the learned potential PET-MAD and D3(BJ), 2 runs (279 to 305 atoms): 5,346 to 8,840 s each on 16 vCPUs (AMD EPYC).", "r²SCAN+rVV10 relaxation of a molecule in our DFT code, with the learned potential PET-MAD choosing the steps (11 atoms): 22 s on 8 vCPUs (AMD EPYC).", "r²SCAN+rVV10 single point of a molecule in our DFT code, with a search for lower electronic states (11 atoms): 31 s on 8 vCPUs (AMD EPYC).", "r²SCAN+rVV10 search for saddles and their ends in our DFT code, with the learned potential PET-MAD choosing the steps (279 atoms): 2,492 s on 16 vCPUs (AMD EPYC).", "search for the lowest product with the learned potential PET-MAD and D3(BJ) (279 atoms): 774 s on 16 vCPUs (AMD EPYC).", "rev-vdW-DF2 single point in our DFT code, with a search for lower electronic states, 2 runs (268 to 279 atoms): 304 to 472 s each on 32 vCPUs (AMD EPYC, Intel Xeon Platinum 8488C).", "RPBE single point in our DFT code, with a search for lower electronic states, 2 runs (268 to 279 atoms): 730 to 986 s each on 16 vCPUs (AMD EPYC, Intel Xeon).", "HSE06-D3(BJ) single point in our DFT code, with a search for lower electronic states (279 atoms): 74 s on one H100.", "rev-vdW-DF2 single point of a molecule in our DFT code, with a search for lower electronic states (11 atoms): 13 s on 8 vCPUs (AMD EPYC).", "RPBE single point of a molecule in our DFT code, with a search for lower electronic states (11 atoms): 8 s on 8 vCPUs (AMD EPYC).", "HSE06-D3(BJ) single point of a molecule in our DFT code, with a search for lower electronic states (11 atoms): 28 s on 8 vCPUs (AMD EPYC).", "HSE06-D3(BJ) single point in our DFT code, with a search for lower electronic states (268 atoms): 69 s on one H200.", "rev-vdW-DF2 single points on 3 structures in our DFT code, with a search for lower electronic states (279 atoms): 1,257 s on 32 vCPUs (AMD EPYC 9755).", "RPBE single points on 3 structures in our DFT code, with a search for lower electronic states (279 atoms): 1,423 s on 16 vCPUs (AMD EPYC).", "HSE06-D3(BJ) single points on 3 structures in our DFT code, with a search for lower electronic states (279 atoms): 217 s on one H100.", "r²SCAN+rVV10 force constants by finite differences in our DFT code, 4 runs (268 to 279 atoms): 1,873 to 8,763 s each on 16 vCPUs (AMD EPYC, Intel Xeon).", "r²SCAN+rVV10 force constants by finite differences in our DFT code (11 atoms): 328 s on 8 vCPUs (AMD EPYC)."]}